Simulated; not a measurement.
{"formula": "Ag3PO4", "space_group": "P-43n", "property": "large polarons", "method": {"name": "r²SCAN, by Fröhlich's model and Feynman's solution of it, from the band masses, the Born charges and the vibrations at Γ", "program": "dft", "known_error": "In our tests on six simple semiconductors and halides, the electrons' coupling lay within 20% of the value that follows from measurements in five (listed by Devreese, arXiv:cond-mat/0004497) and was half of it in CuCl (whose measured phonon we took from memory), and holes, edges of d or f bands and compounds of Pb, Bi or Po weren't tested."}, "notes": ["Masses are in electron masses, at the polar phonons' energy from each band edge, and α is the Fröhlich coupling. The model leaves out short-range forces, which can trap a carrier whatever its α.", "The remaining notes are on the crystal's structure and ground state.", "A real form can lie above another if it is made at high pressure or temperature. DFT can also misrank two forms, as r²SCAN puts rutile above anatase, and hcp Co above bcc.", "r²SCAN puts Cu's and Ag's filled d levels too high, so such a compound's gap is typically 0.8 to 1.5 eV too narrow, and can close."], "caution": "Some of these results are doubtful; see the notes after them.", "values": {"electron_frohlich_coupling": null, "electron_polaron_binding_meV": null, "electron_polaron_mass_m_e": null, "hole_frohlich_coupling": null, "hole_polaron_binding_meV": null, "hole_polaron_mass_m_e": null, "mean_longitudinal_polar_phonon_meV": null}, "structure": {"cell": {"a": 6.019}, "sites": [["Ag", "6c", 0.25, 0.5, 0], ["P", "2a", 0, 0, 0], ["O", "8e", 0.1488, 0.1488, 0.1488]], "relaxed_in": "r²SCAN", "starting_structure": "a measured one from the Crystallography Open Database"}, "ground_state": {"method": "r²SCAN", "program": "dft", "energy_above_hull_meV_per_atom": 12, "magnetic_order": "none"}, "notes_on_the_results": {"notes": ["A vibration at Γ is imaginary, at 30i cm⁻¹, so the crystal would distort. That vibration's kinetic energy is 85% Ag and 12% O.", "ε∞ is 4.10. What follows is for the undistorted crystal, and leaves out any vibration that stays imaginary with the long wave's own field. By the others, 1/ε∞ − 1/ε₀, as a mean over directions, is 0.694, which is over 1/ε∞, as it can be only in an unstable crystal. The longitudinal polar modes that screen most lie between 2 and 29 meV. One mean stands for them only roughly. Of all this, only ε∞ counts as a value.", "Electrons, at Γ: the conductivity mass is 0.40, and α uses ⟨√m⟩² = 0.40. Summed over the polar modes, α is 31.83, and with a mean phonon of 4 meV the length √(ħ/2mω) is 50.2 Å. The polaron is bound by 422 meV, and its mass is 7700. The polaron's binding and mass are unsure, since so strongly coupled a carrier may well trap itself and hop, which a large polaron's model doesn't describe. None of these numbers for the electrons counts as a value, since the crystal would distort.", "Holes, at M: the conductivity mass is 1.5, and α uses ⟨√m⟩² = 1.5. Summed over the polar modes, α is 62.91, and with a mean phonon of 4 meV the length √(ħ/2mω) is 25.4 Å. The polaron is bound by 1620 meV, and its mass is 520000. The polaron's binding and mass are unsure, since so strongly coupled a carrier may well trap itself and hop, which a large polaron's model doesn't describe. Another valley, 0.13 eV further from the gap, is left out. None of these numbers for the holes counts as a value, since the crystal would distort.", "With so narrow a calculated gap, ε∞ and a light band's mass can be far off, and the polarons' values with them.", "The remaining notes are on the crystal's structure and ground state.", "The crystal lies 12 meV per atom above another structure of this formula, one built by analogy with a form of Ag₃VO₄, in space group C2/c."]}, "run_times": {"this_property": ["r²SCAN DFPT Γ-point phonons, permittivity and Born charges with their ground state (16 atoms, 256 k-points, 256-point k-mesh for the field's response in a reduced basis): 8.2 min on 16 vCPUs (AMD EPYC).", "r²SCAN single point with band energies, 4 runs (16 atoms, 5×5×5 k-mesh): from 13 s (bands at 2 k-points) to 39 s (bands at 49 k-points) on 4 vCPUs, summing to 93 s.", "Together these used 2.3 vCPU-hours."]}}